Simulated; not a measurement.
{"property": "core-level binding energies and their shifts (XPS)", "surface": "bare Co(0001)", "species": "MoCl5 (molybdenum pentachloride), after a reaction on the surface. It is split into Cl4Mo (bonded to the surface's Co) and Cl (bonded to the surface's Co). Within the adsorbate 1 Mo–Cl bond opened.", "structure_from": "r²SCAN+rVV10 in our DFT code relaxed it, after a search with a learned potential. That search was for the whole adsorbate and met this product on the way, so other products may lie lower, and the barrier to it wasn't calculated. In that functional it lies at -5.34 eV from the clean slab and the free adsorbate.", "series": ["Core levels of the products of the adsorption of compounds of Mo on bare Co(0001), changing the ligands", "Core levels of the products of the adsorption of the compounds MCl5 on bare Co(0001), changing the central atom M", "Core levels of the products of the adsorption of MoCl5 on the close-packed faces of bare metals, changing the metal", "Core levels of the products of the adsorption of MoCl5 on the metals, nitrides and oxides that meet in selective deposition, changing the surface"], "slab": "The slab was cut from the bulk crystal, with 4 atomic layers. The lowest 2 are held at the bulk's places. Here its cell has 64 Co, Mo and 5 Cl in all, on 0.84 nm², which makes 1.19 of the added species per nm².", "definition": "A binding energy is the energy that takes one electron out of that atom's core shell, with the other electrons relaxed and the nuclei held, as in the main line of an X-ray photoelectron spectrum (XPS). It counts from the Fermi level. For a shift from a gas, the clean face's work function is added. A shift is this line less the other, so that a positive one is a higher binding energy. Its initial-state part is the change in the depth of the shell's Kohn–Sham level without a hole, and its final-state part is the rest, which is negative where the hole is better screened. Satellites, multiplets and vibrations are left out.", "method": "Plane-wave PAW DFT in VASP 6.6.1, in r²SCAN, RPBE and PBEsol, all on that one structure, with a cutoff of 450 eV, real-space projectors, Gaussian smearing of 0.15 eV, a shifted 3×3 mesh, and the Coulomb kernel cut off across the vacuum. The PAW files are Co, Mo_sv and Cl_GW. Each energy is the difference of two self-consistent total energies, with and without the hole (ΔSCF). The hole is spherical and has no spin, and the rest of the core is frozen. The runs are spin-polarised, with a free moment. The electron goes to the Fermi level. Our own classical correction, for a charge and its mirror image with the calculated dipole, takes out the repulsion of the hole's periodic images. Charges are Bader's, from critic2, and count the hole's own. They're only a rough guide to a shift, since a hole makes its atom's basin swell, and the border between two atoms of one element moves easily. So a species' gain of Bader electrons overstates what the hole draws from the slab, most of all where its atom is bonded to the surface. A bond here is a distance within about 0.4 Å of the sum of two covalent radii.", "scale": "The calculation gives only differences, so each functional is made to match one measured line of each element, which no shift depends on: Mo 3d5/2 at 227.9 eV from the Fermi level in molybdenum (as given by the X-Ray Data Booklet); Cl 2p3/2 at 207.39 eV in HCl gas (as given by Beach, 1985); Co 2p3/2 at 778.06 eV from the Fermi level in CoTe₂ (as given by Shelke et al., 2025).", "known_errors": "Our lab check was on faces of metals, clean and with atoms or small molecules. r²SCAN missed 19 measured shifts of the substrate's own top atoms by 0.07 eV on average, or 20% of their mean size (RPBE by 0.06 eV and PBEsol by 0.06 eV), and by 0.1 at most, and had the right sign in 15 of the 15 of 0.2 eV or more. It missed 34 binding energies by 0.20 eV on average, or 0.05% (RPBE by 0.26 eV and PBEsol by 0.27 eV), and by 0.7 at most. In a change of those from one species or surface to another it missed by 0.29 eV, or 23% of the changes' mean size. That met our own marks. It had no case like this one, with such a species on this sort of substrate, so these values' errors may be larger. A transition metal's own line in a compound is less sure: r²SCAN missed 6 measured shifts of Ti, Cr, Fe and Co between gases by 0.45 eV on average, or 18% (HSE06 by 0.30 eV). The scale of Mo and Co is set in a metallic crystal, and carries over to other materials less well. On such scales r²SCAN's binding energies of gases were off from measurements by -0.1 to +0.1 eV for Sn, -1.2 to -0.3 eV for Ti, -1.1 to -0.3 eV for Cr, +0.3 to +0.4 eV for Fe and +0.2 to +0.9 eV for Co (at most 0.3%), and no other element was tested. A distance between such a line and another element's has that error too, and shifts between like compounds should be surer. On the molecules by which we chose the PAW files, r²SCAN's shifts differed on average from those of all-electron PySCF, whose whole core relaxes, by 0.17 eV for Mo (3%; 4 molecules; 0.04 eV in the final-state part alone), 0.09 eV for Cl (3%; 7 molecules; 0.03 eV in the final-state part alone) and 0.04 eV for Co (5%; 2 molecules; 0.17 eV in the final-state part alone). In tests on Al, Cu or Ru, a line moved by 0.02 eV on average and 0.07 at most with the holes twice as far apart, at the same coverage (6 holes, in PBEsol); by 0.01 eV on average and 0.02 at most with a finer k-mesh (6 holes, in PBEsol); by 0.04 eV on average and 0.14 at most with a cutoff of 600 eV and exact projectors (6 holes, in r²SCAN). At the top of a tall species the holes' distance moved one by 0.11 eV. No thicker slab of a metal was tested. No shift of a surface species from a free molecule was checked against measurements, and such a one also has the error of the face's vacuum level. The lines are for this coverage, and include the field of the species in the other cells. In three PBEsol tests outside metals, a quarter of the coverage moved a line by 0.14 to 0.37 eV, or 14 to 27% of the species' change to the vacuum level. A line also depends on its structure: bonds 0.02 Å shorter moved one molecule's Hf 4f by 0.22 eV.", "substrate": {"about": "Its own lines are of a hole in a supercell of 36 atoms of the bulk crystal, at the slab's calculated lattice. The scales' crystals have lattices of their own, so even a pure metal's line can differ a little from the one that sets its scale.", "binding_energy_eV": {"Co 2p3/2": {"r²SCAN": 778.42, "RPBE": 778.29, "PBEsol": 778.35}}, "clean_face's_work_function_eV": {"r²SCAN": 5.01, "RPBE": 4.78, "PBEsol": 5.1}, "work_function_with_the_species_in_r²SCAN_eV": 5.04}, "lines": [{"line": "Mo 3d5/2", "atom": "Mo1", "which_is": "Mo in Cl4Mo, bonded to 4 Cl, and to 5 Co of the surface", "atoms_like_it_with_itself": 1, "bond_lengths_ang": {"Cl": [2.41, 2.41, 2.42, 2.51], "surface Co": [2.2, 3.03, 3.04, 3.07, 3.08]}, "height_over_the_clean_face's_outermost_heavy_atom_ang": 2.0, "doubt": "The atom has a moment, so its measured line is split by the hole's spin, and this is only about the mean of those parts.", "binding_energy_eV": {"r²SCAN": 227.91, "RPBE": 228.04, "PBEsol": 228.1}, "shifts": [{"from": "free Mo(CO)6's Mo bonded to 6 C", "eV": {"r²SCAN": -1.93, "RPBE": -1.89, "PBEsol": -1.59}, "initial-state_part_in_r²SCAN_eV": 1.23, "final-state_part_in_r²SCAN_eV": -3.16}], "in_r²SCAN": {"bader_charge_without_and_with_the_hole_e": [1.25, 0.91], "species'_gain_of_bader_electrons_with_the_hole": 1.17, "moment_without_and_with_the_hole_muB": [1.18, 1.75], "correction_for_the_hole's_images_already_included_eV": 0.0}}, {"line": "Cl 2p3/2", "atom": "Cl2", "which_is": "Cl, bonded to 3 Co of the surface", "atoms_like_it_with_itself": 1, "bond_lengths_ang": {"surface Co": [2.28, 2.33, 2.4]}, "height_over_the_clean_face's_outermost_heavy_atom_ang": 1.9, "binding_energy_eV": {"r²SCAN": 198.49, "RPBE": 198.55, "PBEsol": 198.59}, "shifts": [{"from": "free HCl's Cl bonded to H", "eV": {"r²SCAN": -3.88, "RPBE": -4.06, "PBEsol": -3.69}, "initial-state_part_in_r²SCAN_eV": 0.5, "final-state_part_in_r²SCAN_eV": -4.38}], "in_r²SCAN": {"bader_charge_without_and_with_the_hole_e": [-0.52, -0.03], "species'_gain_of_bader_electrons_with_the_hole": 0.63, "correction_for_the_hole's_images_already_included_eV": -0.01}}, {"line": "Cl 2p3/2", "atom": "Cl3", "which_is": "Cl in Cl4Mo, bonded to Mo, and to 3 Co of the surface", "atoms_like_it_with_itself": 1, "bond_lengths_ang": {"Mo": [2.51], "surface Co": [2.44, 2.47, 2.67]}, "height_over_the_clean_face's_outermost_heavy_atom_ang": 2.1, "binding_energy_eV": {"r²SCAN": 198.95, "RPBE": 198.98, "PBEsol": 199.03}, "shifts": [{"from": "free HCl's Cl bonded to H", "eV": {"r²SCAN": -3.43, "RPBE": -3.63, "PBEsol": -3.25}, "initial-state_part_in_r²SCAN_eV": 0.89, "final-state_part_in_r²SCAN_eV": -4.32}], "in_r²SCAN": {"bader_charge_without_and_with_the_hole_e": [-0.58, -0.06], "species'_gain_of_bader_electrons_with_the_hole": 0.66, "correction_for_the_hole's_images_already_included_eV": -0.01}}, {"line": "Cl 2p3/2", "atom": "Cl4", "which_is": "Cl in Cl4Mo, bonded to Mo, and to 2 Co of the surface", "atoms_like_it_with_itself": 1, "bond_lengths_ang": {"Mo": [2.41], "surface Co": [2.43, 2.58]}, "height_over_the_clean_face's_outermost_heavy_atom_ang": 2.3, "binding_energy_eV": {"r²SCAN": 198.62, "RPBE": 198.72, "PBEsol": 198.79}, "shifts": [{"from": "free HCl's Cl bonded to H", "eV": {"r²SCAN": -3.75, "RPBE": -3.89, "PBEsol": -3.5}, "initial-state_part_in_r²SCAN_eV": 0.52, "final-state_part_in_r²SCAN_eV": -4.27}], "in_r²SCAN": {"bader_charge_without_and_with_the_hole_e": [-0.56, -0.04], "species'_gain_of_bader_electrons_with_the_hole": 0.69, "correction_for_the_hole's_images_already_included_eV": -0.01}}, {"line": "Cl 2p3/2", "atom": "Cl5", "which_is": "Cl in Cl4Mo, bonded to Mo, and to Co of the surface", "atoms_like_it_with_itself": 2, "bond_lengths_ang": {"Mo": [2.41], "surface Co": [2.38]}, "height_over_the_clean_face's_outermost_heavy_atom_ang": 2.5, "binding_energy_eV": {"r²SCAN": 198.25, "RPBE": 198.39, "PBEsol": 198.44}, "shifts": [{"from": "free HCl's Cl bonded to H", "eV": {"r²SCAN": -4.13, "RPBE": -4.22, "PBEsol": -3.85}, "initial-state_part_in_r²SCAN_eV": 0.07, "final-state_part_in_r²SCAN_eV": -4.2}], "in_r²SCAN": {"bader_charge_without_and_with_the_hole_e": [-0.56, -0.03], "species'_gain_of_bader_electrons_with_the_hole": 0.73, "correction_for_the_hole's_images_already_included_eV": -0.02}}, {"line": "Co 2p3/2", "atom": "Co6", "which_is": "surface Co bonded to 9 Co, and to Cl and Mo of the species", "atoms_like_it_with_itself": 4, "bond_lengths_ang": {"Co": "2.40 to 2.50", "species Cl": [2.47], "species Mo": [3.03]}, "height_over_the_clean_face's_outermost_heavy_atom_ang": 0.0, "doubt": "The atom has a moment, so its measured line is split by the hole's spin, and this is only about the mean of those parts.", "binding_energy_eV": {"r²SCAN": 778.15, "RPBE": 777.97, "PBEsol": 778.02}, "shifts": [{"from": "the substrate's own line", "eV": {"r²SCAN": -0.27, "RPBE": -0.33, "PBEsol": -0.33}, "initial-state_part_in_r²SCAN_eV": -0.15, "final-state_part_in_r²SCAN_eV": -0.12}], "in_r²SCAN": {"bader_charge_without_and_with_the_hole_e": [0.17, 0.03], "moment_without_and_with_the_hole_muB": [1.91, 0.52], "range_of_the_like_atoms'_initial-state_shifts_from_this_one_eV": [-0.02, 0.03], "correction_for_the_hole's_images_already_included_eV": 0.0}}, {"line": "Co 2p3/2", "atom": "Co7", "which_is": "surface Co bonded to 9 Co, and to Cl of the species", "atoms_like_it_with_itself": 6, "bond_lengths_ang": {"Co": "2.42 to 2.53", "species Cl": [2.43]}, "height_over_the_clean_face's_outermost_heavy_atom_ang": 0.1, "doubt": "The atom has a moment, so its measured line is split by the hole's spin, and this is only about the mean of those parts.", "binding_energy_eV": {"r²SCAN": 778.22, "RPBE": 778.06, "PBEsol": 778.11}, "shifts": [{"from": "the substrate's own line", "eV": {"r²SCAN": -0.2, "RPBE": -0.23, "PBEsol": -0.24}, "initial-state_part_in_r²SCAN_eV": -0.18, "final-state_part_in_r²SCAN_eV": -0.02}], "in_r²SCAN": {"bader_charge_without_and_with_the_hole_e": [0.15, 0.02], "moment_without_and_with_the_hole_muB": [1.89, 0.55], "correction_for_the_hole's_images_already_included_eV": 0.0}}, {"line": "Co 2p3/2", "atom": "Co8", "which_is": "surface Co bonded to 9 Co, and to Mo of the species", "atoms_like_it_with_itself": 1, "bond_lengths_ang": {"Co": "2.28 to 2.53", "species Mo": [2.2]}, "height_over_the_clean_face's_outermost_heavy_atom_ang": -0.2, "doubt": "The atom has a moment, so its measured line is split by the hole's spin, and this is only about the mean of those parts.", "binding_energy_eV": {"r²SCAN": 778.58, "RPBE": 778.53, "PBEsol": 778.6}, "shifts": [{"from": "the substrate's own line", "eV": {"r²SCAN": 0.17, "RPBE": 0.24, "PBEsol": 0.25}, "initial-state_part_in_r²SCAN_eV": 0.03, "final-state_part_in_r²SCAN_eV": 0.14}], "in_r²SCAN": {"bader_charge_without_and_with_the_hole_e": [-0.28, -0.32], "moment_without_and_with_the_hole_muB": [1.43, 0.37], "correction_for_the_hole's_images_already_included_eV": 0.0}}], "agreement_of_the_functionals": {"shifts_whose_sign_they_agree_on": 8, "shifts_whose_sign_they_disagree_on": 0, "their_mean_span": "0.25 eV, or 11% of the shifts' mean size"}, "clean_face's_top_atoms'_binding_energies_in_r²SCAN_eV": ["Co bonded to 9 Co, 0.0 Å deep: 778.28", "Co bonded to 12 Co, 1.9 Å deep: 778.47"], "structure": {"about": "In Å, with z along the outward normal. The atoms with lines are numbered, and the rest of the species and the slab's nearest atoms follow.", "cell_ang": [[9.853, 0.0, 0.0], [-4.927, 8.533, 0.0], [0.0, 0.0, 19.0]], "atoms": ["Mo1 0.00 0.00 0.00", "Cl2 -1.35 -5.25 -0.08", "Cl3 -0.05 2.50 0.14", "Cl4 0.07 -2.39 0.29", "Cl5 2.34 0.00 0.55", "Co6 1.18 2.01 -1.94", "Co7 1.18 -2.28 -1.86", "Co8 -0.03 -0.09 -2.20", "Cl -2.35 -0.01 0.56", "Co -1.32 0.61 -3.94", "Co 1.26 0.61 -3.94", "Co -1.24 -6.55 -1.96", "Co -0.02 -1.58 -3.93", "Co -2.49 -4.38 -1.91", "Co -2.48 -0.11 -1.81", "Co 2.43 -0.12 -1.83", "Co -0.03 2.72 -3.87", "Co -0.03 -4.43 -1.92", "Co 2.43 2.74 -3.87", "Co -1.24 -2.23 -1.93", "Co -1.27 2.04 -1.92", "Co 2.43 -4.37 -2.00", "Co 1.20 -3.67 -3.88", "Co 2.41 -1.53 -3.86", "Co -0.02 4.17 -1.95", "Co 3.66 -2.26 -1.98", "Co -2.47 -1.53 -3.87", "Co 1.21 4.85 -3.90", "Co -1.26 -7.95 -3.88", "Co -1.27 -3.68 -3.85", "Co -3.69 2.00 -2.01", "Co 3.67 -3.67 -3.90"]}, "run_times": ["the ground state of a slab in VASP, in PBEsol and then RPBE and then r²SCAN (70 atoms): 5,351 s on 16 vCPUs (AMD EPYC).", "a core hole of a slab in VASP, in PBEsol and then RPBE and then r²SCAN, 8 runs (70 atoms): 4,780 to 7,205 s each on 16 vCPUs (AMD EPYC)."]}